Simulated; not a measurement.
{"formula": "TiFe4Al3", "space_group": "P4/mmm", "property": "relaxed structure and formation energy", "method": {"name": "r²SCAN", "program": "dft", "known_error": "On magnetic metals in our tests, it missed measured formation enthalpies by 0.08 eV per atom and volumes by 2% on average. Its competing phases and elements may have used any of our builds. Put on one zero, their energies agreed within 0.13 meV per atom in nine of ten, but about one magnetic run in fifty ended in another state."}, "notes": ["A learned potential took the relaxation's first steps, and DFT finished it. No distortion of lower symmetry was looked for, except any that an order of spins or orbitals brings, so the crystal may be unstable against one.", "The hull is built from a list of measured and predicted phases of these elements, in the same method. Most of those were relaxed by a learned potential and then loosely by DFT, which in a few left the potential's cell as it was.", "In our tests the cohesive energies of 22 transition metals missed by 0.4 eV per atom on average, and a compound carries its elements' errors in proportion.", "The states at the Fermi level are averaged over about 0.1 eV.", "A label such as Fe1 counts that element's sites, in the structure's order.", "The formation energy is relative to ω-Ti (lower in r²SCAN than its usual form), ferromagnetic bcc Fe and fcc Al.", "Our list of phases has no other structure of this formula, so none was compared.", "r²SCAN puts the magnetic metals Cr, Fe and Co too low in energy beside many of their compounds, so one that has been made can seem unstable, most of all where that element is among its competing phases. In our tests, the formation energies of CoSb, Co₂P, Zr₂Co, HfCo₂, FeGe, FeSi and Cr₃Si lay about 0.1 to 0.2 eV per atom above measured ones, but those of Pt's alloys with Cr or Fe (CrPt₃, FePt, FePt₃ and Fe₃Pt) lay about as far below.", "r²SCAN can give a metal moments that are too large, or that the real one lacks, and can choose the wrong order."], "caution": "Some of these results are doubtful; see the notes after them.", "structure": {"cell": {"a": 2.972, "c": 11.157}, "sites": [["Ti", "1a", 0, 0, 0], ["Fe", "2h", 0.5, 0.5, 0.13], ["Fe", "2h", 0.5, 0.5, 0.3832], ["Al", "1b", 0, 0, 0.5], ["Al", "2g", 0, 0, 0.2498]], "relaxed_in": "r²SCAN", "before_relaxation": {"source": "a calculated one from the Alexandria database", "space_group": "P4/mmm", "cell": {"a": 2.909, "c": 11.473}, "sites": [["Ti", "1a", 0, 0, 0], ["Fe", "2h", 0.5, 0.5, 0.1273], ["Fe", "2h", 0.5, 0.5, 0.3766], ["Al", "1b", 0, 0, 0.5], ["Al", "2g", 0, 0, 0.2508]]}}, "values": {"formation_energy_eV_per_atom": -0.198, "energy_above_hull_meV_per_atom": 93, "cohesive_energy_eV_per_atom": 4.46, "band_gap_eV": 0.0, "states_at_fermi_level_per_eV_per_atom": 0.43, "unenhanced_sommerfeld_coefficient_mJ_per_K2_per_mol_of_atoms": 1.01, "density_g_per_cm3": 5.94, "volume_Å3_per_atom": 12.32, "magnetic_order": "antiferromagnetic", "kind_of_order_is_decided_in_this_method": true, "net_moment_μB_per_formula_unit": 0.0, "dimensions_of_bonding": 3, "is_polar": false, "nearest_neighbours_Å": {"Fe–Al": 2.47, "Ti–Fe": 2.55}, "neighbours": {"Ti": "8 Fe at 2.55 Å, 2 Al at 2.79 Å and 4 Ti at 2.97 Å", "Fe1": "4 Al at 2.49 Å, 4 Ti at 2.55 Å and 6 Fe (1 at 2.83, 1 at 2.90 and 4 at 2.97 Å)", "Fe2": "8 Al (4 at 2.47 and 4 at 2.57 Å) and 2 Fe at 2.61 and 2.83 Å", "Al1": "8 Fe at 2.47 Å and 2 Al at 2.79 Å", "Al2": "8 Fe (4 at 2.49 and 4 at 2.57 Å), 1 Ti at 2.79 Å and 5 Al (1 at 2.79 and 4 at 2.97 Å)"}, "lowest_mixture_of_other_formulas": [{"formula": "Fe2Al", "space_group": "P-3m1", "share_of_atoms": 0.625, "formation_energy_eV_per_atom": -0.227, "structure_is_from": "Alexandria"}, {"formula": "TiAl2", "space_group": "I4_1/amd", "share_of_atoms": 0.208, "formation_energy_eV_per_atom": -0.471, "structure_is_from": "the Materials Project"}, {"formula": "Ti2Fe3Al", "space_group": "P6_3/mmc", "share_of_atoms": 0.167, "formation_energy_eV_per_atom": -0.31, "structure_is_by_analogy": true}], "energy_above_that_mixture_meV_per_atom": 93}, "notes_on_the_results": {"notes": ["The relaxed crystal is itself among the listed phases, one from Alexandria.", "In its magnetic order, a distortion strains the crystal by up to 0.2%, which is averaged out in the structure that is given."]}, "run_times": {"relaxation_and_ground_state": ["The learned potential PET-OMat, first guess at the structure, which DFT may not use (8 atoms): 10 s on 4 vCPUs (Intel Xeon).", "r²SCAN single point, 18 runs: from 9 s (8 atoms, 484 k-points, light settings) to 41 s (16 atoms, 242 k-points, spin-polarised, light settings) on 4 vCPUs (AMD EPYC), summing to 7.5 min.", "r²SCAN single point, 20 runs (16 atoms, spin-polarised): from 9 s (256 k-points, light settings) to 40 s (576 k-points) on 16 vCPUs (AMD EPYC), summing to 6.8 min.", "r²SCAN relaxation, 9 runs (spin-polarised): from 13 s (8 atoms, 392 k-points, 7 steps) to 36 s (16 atoms, 200 k-points, 7 steps) on 16 vCPUs (AMD EPYC), summing to 3.5 min.", "r²SCAN single point, 3 runs (16 atoms, 256 k-points, spin-polarised, light settings): 17 s to 2.4 min each on 16 vCPUs (AMD EPYC), summing to 3.0 min.", "r²SCAN single point, 2 runs (8 atoms, 392 k-points, spin-polarised, light settings): 39 to 62 s each on 4 vCPUs (AMD EPYC).", "r²SCAN single point with band energies (16 atoms, 576 k-points, bands at 225 k-points, spin-polarised): 55 s on 16 vCPUs (AMD EPYC).", "Together these used 4.4 vCPU-hours."]}}